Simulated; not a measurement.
{"formula": "TeSe2", "space_group": "P-3m1", "property": "phonon spectrum", "method": {"name": "harmonic phonons by finite displacements in r²SCAN+rVV10", "program": "Our DFT code for the forces and phonopy 4.13 for the interpolation, with our own scripts for the force constants and sums", "known_error": "In our tests of r²SCAN, 11 of 136 crystals with a measured structure had an imaginary mode, and in 7 crystals whose lowest mode was at 20i to 73i cm⁻¹, VASP's lay within 9 cm⁻¹ of it."}, "notes": ["The band gap in r²SCAN+rVV10 is too small for Born charges, so the LO–TO splitting is left out near Γ, and the top of each band of modes may be too low. So may the highest frequency, and any gap between the bands may be too wide or not be real.", "The zone's boundary is listed only where a wave doubles the cell.", "A negative frequency is an imaginary one.", "The values leave out spin–orbit coupling.", "The remaining notes are on the crystal's structure and ground state.", "With spin–orbit coupling a gap in r²SCAN+rVV10 is usually too narrow, so it needn't be nearer the real one than the gap without."], "caution": "Some of these results are doubtful; see the notes after them.", "structure": {"cell": {"a": 3.944, "c": 6.107}, "sites": [["Te", "1a", 0, 0, 0], ["Se", "2d", "1/3", "2/3", 0.2727]], "relaxed_in": "r²SCAN+rVV10", "starting_structure": "a calculated one from the Alexandria database"}, "values": {"has_imaginary_modes": true, "most_imaginary_frequency_cm-1": -37, "most_imaginary_at": "K", "highest_frequency_cm-1": 228, "optical_frequencies_at_gamma_cm-1": [49, 49, 137, 137, 160, 218], "frequencies_at_zone_boundary_cm-1": {"A": [17, 17, 41, 100, 100, 135, 135, 161, 228], "L": [24, 49, 72, 83, 108, 128, 128, 148, 197], "M": [41, 69, 77, 81, 107, 125, 134, 145, 201]}, "dispersion_cm-1": {"(ζ, 0, 0)": {"ζ = 0": [0, 0, 0, 49, 49, 137, 137, 160, 218], "ζ = 1/8*": [14, 21, 50, 64, 120, 132, 132, 160, 211], "ζ = 1/4": [39, 45, 69, 80, 117, 132, 151, 175, 200], "ζ = 3/8*": [57, 63, 72, 90, 94, 130, 149, 150, 206], "ζ = 1/2": [41, 69, 77, 81, 107, 125, 134, 145, 201]}, "(ζ, ζ, 0)": {"ζ = 0": [0, 0, 0, 49, 49, 137, 137, 160, 218], "ζ = 1/6*": [33, 56, 85, 90, 119, 127, 148, 179, 189], "ζ = 1/4": [40, 51, 91, 97, 120, 128, 143, 148, 177], "ζ = 1/3": [-37, 55, 97, 97, 130, 130, 140, 152, 152], "ζ = 1/2": [41, 69, 77, 81, 107, 125, 134, 145, 201]}, "(0, 0, ζ)": {"ζ = 0": [0, 0, 0, 49, 49, 137, 137, 160, 218], "ζ = 1/8*": [9, 9, 16, 58, 58, 137, 137, 160, 219], "ζ = 1/4*": [13, 13, 29, 76, 76, 137, 137, 160, 223], "ζ = 3/8*": [16, 16, 38, 93, 93, 136, 136, 161, 227], "ζ = 1/2": [17, 17, 41, 100, 100, 135, 135, 161, 228]}}, "density_of_states": {"bin_width_cm-1": 20, "percent_of_modes": [1, 6, 14, 10, 15, 7, 18, 15, 5, 7, 3, 0], "percent_imaginary": 0.1}, "mean_frequency_cm-1": null, "zero_point_energy_meV_per_atom": null, "vibrational_entropy_J_per_K_mol_atoms": null, "isochoric_heat_capacity_J_per_K_mol_atoms": null}, "ground_state": {"method": "r²SCAN+rVV10", "program": "our DFT code", "energy_above_hull_meV_per_atom": 12, "magnetic_order": "none"}, "notes_on_the_results": {"notes": ["The force constants are from frozen waves at 8 distinct wavevectors, on a superlattice that is at least 12 Å across. The softest waves were calculated again with more k-points. One more wave was calculated, where the interpolation was imaginary.", "With so small a gap the electrons are smeared by 0.15 eV, as a metal's are, which can put some of them across it.", "There are imaginary modes at 1 of the 9 wavevectors that were calculated. The lowest calculated mode is 37i cm⁻¹ at K. It has 59% of its kinetic energy on Se and 41% on Te. So the crystal would distort at 0 K, unless zero-point motion prevents it. Heat can make such a structure stable, which harmonic phonons can't show.", "The sums over the modes don't count as values, since they need every mode to be real. With every imaginary mode, which is 0.1% of all, taken as a real one of the same size, the sums over the zone give a mean frequency of 110 cm⁻¹, a zero-point energy of 20.5 meV per atom, and at 298 K an entropy of 44.4 and a heat capacity of 24.3 J/(K·mol of atoms).", "The dispersion's lines are in the reciprocal axes of the conventional cell, and run from Γ up to the wave that doubles the primitive cell. A point with * is interpolated, which is least sure for the lowest branches, and can make a real mode imaginary. Here the interpolation may well make the lowest modes too soft. Without the LO–TO splitting, its longitudinal modes may be too low at ζ = 0, and any interpolated point is less sure.", "The remaining notes are on the crystal's structure and ground state.", "The crystal lies 12 meV per atom above another structure of this formula, one from the Materials Project in space group C2, whose strongest bonds, judged by their lengths, form chains.", "In r²SCAN+rVV10, a gap as narrow as this crystal's is often half the real one, or less."]}, "run_times": {"this_property": ["Our DFT code, r²SCAN+rVV10 single point (3 atoms, 2,304 k-points): 19 s on 4 vCPUs (AMD EPYC).", "Our DFT code, r²SCAN+rVV10 single point, 53 runs: from 13 s (3 atoms, 5,600 k-points) to 96 s (24 atoms, 210 k-points) on 16 vCPUs (AMD EPYC), summing to 41 min.", "phonopy, phonon spectrum and thermal properties from given force constants, 2 runs (3 atoms): 1 to 2 s each on 4 vCPUs (AMD EPYC).", "phonopy, phonon density of states from given force constants (3 atoms): 1 s on 4 vCPUs (AMD EPYC).", "phonopy, phonon dispersion from given force constants (3 atoms): 2 s on 4 vCPUs (AMD EPYC).", "Together these used 11 vCPU-hours."]}}